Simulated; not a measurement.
{"material": "BaTiO₃/Sr₀.₅Ca₀.₅ZrO₃ on Sr₀.₅Pb₀.₅Sn₀.₂₅Ti₀.₇₅O₃(001)", "family": "junctions of perovskite oxides", "design": {"substrate": "Sr0.5Pb0.5Sn0.25Ti0.75O3", "face": "001", "first": "BaTiO3", "second": "Sr0.5Ca0.5ZrO3"}, "junction": "BaTiO₃/Sr₀.₅Ca₀.₅ZrO₃ on Sr₀.₅Pb₀.₅Sn₀.₂₅Ti₀.₇₅O₃(001)", "structure": "perovskite", "substrate": "Sr₀.₅Pb₀.₅Sn₀.₂₅Ti₀.₇₅O₃", "face": "(001)", "method": {"program": "dft", "version": "0.2.0 for most permittivities and relaxations of superlattices", "settings": "PAW at 520 eV. Each layer is relaxed in r²SCAN as a strained bulk crystal. Its band edges are those of a dielectric-dependent hybrid, which is PBE0 with its share of exact exchange set once to the inverse of the layer's electronic permittivity in r²SCAN. r²SCAN adds the shifts from a finer k-mesh and from spin–orbit coupling. The potentials at the atoms of an r²SCAN superlattice line up the two layers, whose middles are held while the interfaces relax, and the barriers are the mean of its two interfaces'."}, "check_against_measurements": {"summary": "The barrier for holes was compared with five measured junctions (Schafranek et al., 2011; Treske et al., 2015; Baniecki et al., 2017; Kim et al., 2019; Hoffmann et al., 2026), which are too few for a verdict. Two of the five are photoemission values that their authors think 0.3 and 0.4 eV too small, and two more junctions were left out since laboratories disagree. Its mean error was 0.58 eV in a value, more than the measured values' mean size of 0.34 eV, and 0.43 eV in a change between two junctions, which beats predicting no change (0.73 eV) only through one of the five. Two barriers calculated as 1.1 eV were measured as 0.16 and 0.30 eV, and one calculated as −0.54 eV as 0.15 eV. HSE06, which hadn't been chosen beforehand, did better on the same five, with 0.37 eV in a value and 0.16 eV in a change. The barrier for electrons did worse than predicting no change, with a mean error of 1.2 eV on six junctions, whose values were derived from valence offsets and gaps, or from tunnelling fits that their authors call underestimates (Kim et al., 2017 and 2019; Cho et al., 2021). Alloys and the gaps are unchecked.", "properties": {"barrier for holes": {"bar": "missed, with too few cases, an error in a change of 0.43 eV, against a bar of 0.35 and 0.73 for predicting no change, and an error in a value of 0.58 eV, against a bar of 0.17", "least_change_taken_as_resolved": "0.75 eV"}}, "failed": {"barrier for electrons": "an error in a change of 0.83 eV, against a bar of 0.13 and 0.27 for predicting no change"}}, "warnings": "An alloy is one small ordered cell, the interfaces are undoped, and the atoms don't vibrate. Whether a layer could be grown, or would relax its strain, separate or take another structure, is untested. Each bulk layer keeps a centre of inversion, so a ferroelectric is calculated unpolarised. The superlattice's free planes can polarise. In five junctions with a titanate, barring their moves in the plane changed the r²SCAN line-up by up to 0.05 eV. Relaxed in the DFT code's r²SCAN, eleven alloys' lattice constants lay from 0.1% below to 0.8% above the interpolated ones, so an alloy's strains can be out by that much. Two B cations in equal amounts are in rock-salt order, whose gap may be far from a random alloy's. The layers share an AO plane at one interface and a BO₂ plane at the other, and the barriers are the mean of the two. Those planes leave no charge even where the cations' valences differ, so any electron gas is left out.", "definitions": "The barrier for electrons is the second layer's conduction edge less the first's, and that for holes is the first's valence edge less the second's. Of the four methods, the last is the result, and the only one that the check against measurements speaks of. The substrate only sets the lattice in the plane. Strain is positive under tension, against a lattice that in an alloy is interpolated linearly between calculated ones.", "barriers_from_the_first_layer_into_the_second_eV": {"r²SCAN": {"electrons": 1.635, "holes": 0.477}, "HSE06": {"electrons": 1.593, "holes": 0.517}, "dielectric-dependent hybrid": {"electrons": 1.817, "holes": 0.902}, "that hybrid with spin–orbit coupling": {"electrons": 1.826, "holes": 0.894}}, "calculated_alignment": "straddling (type I)", "layers": [{"material": "BaTiO₃", "is_an_ordered_model_of_an_alloy": false, "strains_along_the_cell_vectors_in_the_plane_percent": [-0.99, -0.99], "principal_strains_in_the_plane_percent": [-0.99, -0.99], "strain_along_the_growth_percent": 0.73, "mean_bonds_A": {"Ti–O": 1.989}, "mean_B_O_B_angles_degrees": {"in the plane": 180.0, "across the plane": 180.0}, "electronic_permittivity_r2scan": 6.02, "share_of_exact_exchange": 0.166, "orbitals_of_the_edges_r2scan": {"valence": {"O 2p": 1.0}, "conduction": {"Ti 3d": 1.0}}, "gap_eV": {"r²SCAN": 2.167, "HSE06": 3.224, "dielectric-dependent hybrid": 3.211, "that hybrid with spin–orbit coupling": 3.199}, "structure_before_relaxing_A": {"symbols": ["O", "O", "O", "O", "O", "O", "O", "O", "O", "O", "O", "O", "Ti", "Ti", "Ti", "Ti", "Ba", "Ba", "Ba", "Ba"], "cell": [[5.593, 0.0, 0.0], [0.0, 5.593, 0.0], [0.0, 0.0, 8.035892]], "positions": [[1.258425, 1.538075, -0.20092], [4.054925, 1.258425, 0.20092], [1.538075, 4.334575, -0.20092], [4.334575, 4.054925, 0.20092], [0.279619, 0.0, 2.008973], [2.516881, 2.7965, 2.008973], [1.258425, 1.538075, 4.218866], [4.054925, 1.258425, 3.817026], [1.538075, 4.334575, 4.218866], [4.334575, 4.054925, 3.817026], [-0.279619, 0.0, 6.026919], [3.076119, 2.7965, 6.026919], [0.0, 0.0, 0.0], [2.7965, 2.7965, 0.0], [0.0, 0.0, 4.017946], [2.7965, 2.7965, 4.017946], [2.7965, 0.0, 2.008973], [0.0, 2.7965, 2.008973], [2.7965, 0.0, 6.026919], [0.0, 2.7965, 6.026919]]}, "structure_after_relaxing_A": {"symbols": ["O", "O", "O", "O", "O", "O", "O", "O", "O", "O", "O", "O", "Ti", "Ti", "Ti", "Ti", "Ba", "Ba", "Ba", "Ba"], "cell": [[5.593, 0.0, 0.0], [0.0, 5.593, 0.0], [0.0, 0.0, 8.046463]], "positions": [[1.398257, 1.398262, 8.046446], [4.194757, 1.398238, 1.7e-05], [1.398243, 4.194762, 8.046446], [4.194743, 4.194738, 1.7e-05], [1.9e-05, -6e-06, 2.011616], [2.796481, 2.796494, 2.011616], [1.398257, 1.398262, 4.023248], [4.194757, 1.398238, 4.023215], [1.398243, 4.194762, 4.023248], [4.194743, 4.194738, 4.023215], [5.592981, 6e-06, 6.034847], [2.796519, 2.796506, 6.034847], [0.0, 0.0, 0.0], [2.7965, 2.7965, 0.0], [0.0, 0.0, 4.023231], [2.7965, 2.7965, 4.023231], [2.796498, -6e-06, 2.011616], [2e-06, 2.796494, 2.011616], [2.796502, 6e-06, 6.034847], [-2e-06, 2.796506, 6.034847]]}}, {"material": "Sr₀.₅Ca₀.₅ZrO₃", "is_an_ordered_model_of_an_alloy": true, "strains_along_the_cell_vectors_in_the_plane_percent": [-2.59, -2.59], "principal_strains_in_the_plane_percent": [-2.59, -2.59], "strain_along_the_growth_percent": 2.29, "mean_bonds_A": {"Zr–O": 2.084}, "mean_B_O_B_angles_degrees": {"in the plane": 147.1, "across the plane": 154.8}, "electronic_permittivity_r2scan": 4.27, "share_of_exact_exchange": 0.234, "orbitals_of_the_edges_r2scan": {"valence": {"O 2p": 0.986, "Zr 4p": 0.01}, "conduction": {"O 2p": 0.035, "Zr 4d": 0.965}}, "gap_eV": {"r²SCAN": 4.278, "HSE06": 5.334, "dielectric-dependent hybrid": 5.93, "that hybrid with spin–orbit coupling": 5.919}, "structure_before_relaxing_A": {"symbols": ["O", "O", "O", "O", "O", "O", "O", "O", "O", "O", "O", "O", "Zr", "Zr", "Zr", "Zr", "Sr", "Ca", "Sr", "Ca"], "cell": [[5.593, 0.0, 0.0], [0.0, 5.593, 0.0], [0.0, 0.0, 8.249109]], "positions": [[1.258425, 1.538075, -0.206238], [4.054925, 1.258425, 0.206238], [1.538075, 4.334575, -0.206238], [4.334575, 4.054925, 0.206238], [0.279636, 0.0, 2.062277], [2.516864, 2.7965, 2.062277], [1.258425, 1.538075, 4.330793], [4.054925, 1.258425, 3.918316], [1.538075, 4.334575, 4.330793], [4.334575, 4.054925, 3.918316], [-0.279636, 0.0, 6.186832], [3.076136, 2.7965, 6.186832], [0.0, 0.0, 0.0], [2.7965, 2.7965, 0.0], [0.0, 0.0, 4.124555], [2.7965, 2.7965, 4.124555], [2.7965, 0.0, 2.062277], [0.0, 2.7965, 2.062277], [2.7965, 0.0, 6.186832], [0.0, 2.7965, 6.186832]]}, "structure_after_relaxing_A": {"symbols": ["O", "O", "O", "O", "O", "O", "O", "O", "O", "O", "O", "O", "Zr", "Zr", "Zr", "Zr", "Sr", "Ca", "Sr", "Ca"], "cell": [[5.593, 0.0, 0.0], [0.0, 5.593, 0.0], [0.0, 0.0, 8.306082]], "positions": [[1.066247, 1.729983, 7.862011], [3.858971, 1.064459, 0.216993], [1.734029, 4.528541, 8.089088], [4.526753, 3.863017, 0.444071], [0.358766, 0.276193, 2.07652], [2.320979, 2.79425, 2.07652], [1.066247, 1.729983, 4.597112], [3.858971, 1.064459, 3.936048], [1.734029, 4.528541, 4.370034], [4.526753, 3.863017, 3.70897], [5.234234, -0.276193, 6.229561], [3.272021, 2.79875, 6.229561], [-0.0, -0.0, -0.0], [2.7965, 2.7965, -0.0], [-0.0, -0.0, 4.153041], [2.7965, 2.7965, 4.153041], [2.837683, -0.189667, 2.07652], [0.008033, 2.613199, 2.07652], [2.755317, 0.189667, 6.229561], [-0.008033, 2.979801, 6.229561]]}}], "superlattice": {"thicknesses_A": {"BaTiO₃": 22.1, "Sr₀.₅Ca₀.₅ZrO₃": 27.0}, "atoms_held": [1, 3, 6, 8, 11, 14, 17, 20, 23, 26, 29, 31, 34, 36, 39, 42, 45, 48, 51, 53, 56, 59, 63, 66, 70, 73, 76, 79, 82, 85, 89, 92, 95, 98, 102, 105, 108, 111, 115, 118], "structure_before_relaxing_A": {"symbols": ["O", "O", "O", "O", "O", "O", "O", "O", "O", "O", "O", "O", "O", "O", "O", "O", "O", "O", "O", "O", "O", "O", "O", "O", "O", "O", "O", "O", "O", "O", "O", "O", "O", "Ti", "Ti", "Ti", "Ti", "Ti", "Ti", "Ti", "Ti", "Ti", "Ti", "Ti", "Ba", "Ba", "Ba", "Ba", "Ba", "Ba", "Ba", "Ba", "Ba", "Ba", "Ba", "O", "O", "O", "O", "O", "O", "O", "O", "O", "O", "O", "O", "O", "O", "O", "O", "O", "O", "O", "O", "O", "O", "O", "O", "O", "O", "O", "O", "O", "O", "O", "O", "O", "O", "O", "O", "O", "O", "O", "Zr", "Zr", "Zr", "Zr", "Zr", "Zr", "Zr", "Zr", "Zr", "Zr", "Zr", "Zr", "Zr", "Sr", "Sr", "Sr", "Ca", "Ca", "Ca", "Sr", "Sr", "Sr", "Sr", "Ca", "Ca", "Ca"], "cell": [[5.593, 0.0, 0.0], [0.0, 5.593, 0.0], [0.0, 0.0, 49.12254]], "positions": [[1.398257, 1.398262, 49.122523], [1.398257, 1.398262, 8.046446], [1.398257, 1.398262, 16.092909], [4.194757, 1.398238, 8.04648], [4.194757, 1.398238, 16.092943], [1.398243, 4.194762, 49.122523], [1.398243, 4.194762, 8.046446], [1.398243, 4.194762, 16.092909], [4.194743, 4.194738, 8.04648], [4.194743, 4.194738, 16.092943], [1.9e-05, 5.592994, 2.011616], [1.9e-05, 5.592994, 10.058079], [1.9e-05, 5.592994, 18.104542], [2.796481, 2.796494, 2.011616], [2.796481, 2.796494, 10.058079], [2.796481, 2.796494, 18.104542], [1.398257, 1.398262, 4.023248], [1.398257, 1.398262, 12.069711], [1.398257, 1.398262, 20.116174], [4.194757, 1.398238, 4.023215], [4.194757, 1.398238, 12.069678], [4.194757, 1.398238, 20.116141], [1.398243, 4.194762, 4.023248], [1.398243, 4.194762, 12.069711], [1.398243, 4.194762, 20.116174], [4.194743, 4.194738, 4.023215], [4.194743, 4.194738, 12.069678], [4.194743, 4.194738, 20.116141], [5.592981, 6e-06, 6.034847], [5.592981, 6e-06, 14.08131], [2.796519, 2.796506, 6.034847], [2.796519, 2.796506, 14.08131], [2.796519, 2.796506, 22.127773], [-0.0, -0.0, 0.0], [-0.0, -0.0, 8.046463], [-0.0, -0.0, 16.092926], [2.7965, 2.7965, 8.046463], [2.7965, 2.7965, 16.092926], [-0.0, -0.0, 4.023231], [-0.0, -0.0, 12.069694], [-0.0, -0.0, 20.116157], [2.7965, 2.7965, 4.023231], [2.7965, 2.7965, 12.069694], [2.7965, 2.7965, 20.116157], [2.796498, 5.592994, 2.011616], [2.796498, 5.592994, 10.058079], [2.796498, 5.592994, 18.104542], [2e-06, 2.796494, 2.011616], [2e-06, 2.796494, 10.058079], [2e-06, 2.796494, 18.104542], [2.796502, 6e-06, 6.034847], [2.796502, 6e-06, 14.08131], [5.592998, 2.796506, 6.034847], [5.592998, 2.796506, 14.08131], [5.592998, 2.796506, 22.127773], [1.066247, 1.729983, 23.760223], [1.066247, 1.729983, 32.066305], [1.066247, 1.729983, 40.372387], [3.858971, 1.064459, 24.421287], [3.858971, 1.064459, 32.727369], [3.858971, 1.064459, 41.033451], [3.858971, 1.064459, 0.216993], [1.734029, 4.528541, 23.9873], [1.734029, 4.528541, 32.293382], [1.734029, 4.528541, 40.599464], [4.526753, 3.863017, 24.648365], [4.526753, 3.863017, 32.954447], [4.526753, 3.863017, 41.260529], [4.526753, 3.863017, 0.444071], [0.358766, 0.276193, 26.280814], [0.358766, 0.276193, 34.586896], [0.358766, 0.276193, 42.892978], [2.320979, 2.79425, 26.280814], [2.320979, 2.79425, 34.586896], [2.320979, 2.79425, 42.892978], [1.066247, 1.729983, 28.801406], [1.066247, 1.729983, 37.107488], [1.066247, 1.729983, 45.41357], [3.858971, 1.064459, 28.140342], [3.858971, 1.064459, 36.446424], [3.858971, 1.064459, 44.752506], [1.734029, 4.528541, 28.574328], [1.734029, 4.528541, 36.88041], [1.734029, 4.528541, 45.186492], [4.526753, 3.863017, 27.913264], [4.526753, 3.863017, 36.219346], [4.526753, 3.863017, 44.525428], [5.234234, 5.316807, 22.127773], [5.234234, 5.316807, 30.433855], [5.234234, 5.316807, 38.739937], [5.234234, 5.316807, 47.046019], [3.272021, 2.79875, 30.433855], [3.272021, 2.79875, 38.739937], [3.272021, 2.79875, 47.046019], [-0.0, -0.0, 24.204294], [-0.0, -0.0, 32.510376], [-0.0, -0.0, 40.816458], [2.7965, 2.7965, 24.204294], [2.7965, 2.7965, 32.510376], [2.7965, 2.7965, 40.816458], [2.7965, 2.7965, 0.0], [-0.0, -0.0, 28.357335], [-0.0, -0.0, 36.663417], [-0.0, -0.0, 44.969499], [2.7965, 2.7965, 28.357335], [2.7965, 2.7965, 36.663417], [2.7965, 2.7965, 44.969499], [2.837683, 5.403333, 26.280814], [2.837683, 5.403333, 34.586896], [2.837683, 5.403333, 42.892978], [0.008033, 2.613199, 26.280814], [0.008033, 2.613199, 34.586896], [0.008033, 2.613199, 42.892978], [2.755317, 0.189667, 22.127773], [2.755317, 0.189667, 30.433855], [2.755317, 0.189667, 38.739937], [2.755317, 0.189667, 47.046019], [5.584967, 2.979801, 30.433855], [5.584967, 2.979801, 38.739937], [5.584967, 2.979801, 47.046019]]}, "structure_after_relaxing_A": {"symbols": ["O", "O", "O", "O", "O", "O", "O", "O", "O", "O", "O", "O", "O", "O", "O", "O", "O", "O", "O", "O", "O", "O", "O", "O", "O", "O", "O", "O", "O", "O", "O", "O", "O", "Ti", "Ti", "Ti", "Ti", "Ti", "Ti", "Ti", "Ti", "Ti", "Ti", "Ti", "Ba", "Ba", "Ba", "Ba", "Ba", "Ba", "Ba", "Ba", "Ba", "Ba", "Ba", "O", "O", "O", "O", "O", "O", "O", "O", "O", "O", "O", "O", "O", "O", "O", "O", "O", "O", "O", "O", "O", "O", "O", "O", "O", "O", "O", "O", "O", "O", "O", "O", "O", "O", "O", "O", "O", "O", "O", "Zr", "Zr", "Zr", "Zr", "Zr", "Zr", "Zr", "Zr", "Zr", "Zr", "Zr", "Zr", "Zr", "Sr", "Sr", "Sr", "Ca", "Ca", "Ca", "Sr", "Sr", "Sr", "Sr", "Ca", "Ca", "Ca"], "cell": [[5.593, 0.0, 0.0], [0.0, 5.593, 0.0], [0.0, 0.0, 49.12254]], "positions": [[1.201765, 1.506047, 48.751741], [1.398257, 1.398262, 8.046446], [1.403842, 1.439508, 16.084141], [4.194757, 1.398238, 8.04648], [4.186758, 1.437263, 16.091169], [1.480712, 4.374895, 48.905543], [1.398243, 4.194762, 8.046446], [1.390042, 4.234319, 16.08394], [4.194743, 4.194738, 8.04648], [4.203853, 4.234753, 16.091673], [0.077319, 5.615487, 2.049425], [1.9e-05, 5.592994, 10.058079], [0.006614, 5.597595, 18.092107], [2.750638, 2.761412, 2.027859], [2.796481, 2.796494, 10.058079], [2.777389, 2.800637, 18.087162], [1.443849, 1.381674, 4.056387], [1.398257, 1.398262, 12.069711], [1.395023, 1.348135, 20.149172], [4.235828, 1.378889, 4.016415], [4.194757, 1.398238, 12.069678], [4.197067, 1.374747, 20.081218], [1.433938, 4.157098, 4.038601], [1.398243, 4.194762, 12.069711], [1.403453, 4.171097, 20.135281], [4.220991, 4.184177, 3.9984], [4.194743, 4.194738, 12.069678], [4.154359, 4.189161, 20.083236], [5.597023, -0.00896, 6.062193], [5.592981, 6e-06, 14.08131], [2.813674, 2.793347, 6.03805], [2.796519, 2.796506, 14.08131], [2.85631, 2.767424, 22.06567], [-0.049996, -0.004126, -0.188169], [0.0, 0.0, 8.046463], [-0.007119, -0.057485, 16.08326], [2.7965, 2.7965, 8.046463], [2.786753, 2.739073, 16.087591], [-0.038343, 0.01757, 3.979221], [0.0, 0.0, 12.069694], [-0.016054, 0.079082, 20.103951], [2.741991, 2.80541, 4.063459], [2.7965, 2.7965, 12.069694], [2.799406, 2.884657, 20.109067], [2.802429, 5.579354, 2.04434], [2.796498, 5.592994, 10.058079], [2.786909, 5.603814, 18.081972], [-0.008396, 2.785839, 2.04621], [2e-06, 2.796494, 10.058079], [-0.005441, 2.804729, 18.084743], [2.795914, -0.000904, 6.050709], [2.796502, 6e-06, 14.08131], [5.58573, 2.79727, 6.049926], [5.592998, 2.796506, 14.08131], [5.593765, 2.825007, 22.05283], [1.026345, 1.758612, 24.172219], [1.066247, 1.729983, 32.066305], [1.065825, 1.732741, 40.359304], [3.848205, 1.042524, 24.222719], [3.858971, 1.064459, 32.727369], [3.857845, 1.073361, 41.021728], [4.112507, 1.213687, -0.044137], [1.770199, 4.553931, 23.993131], [1.734029, 4.528541, 32.293382], [1.728598, 4.534274, 40.603739], [4.518569, 3.86202, 24.634049], [4.526753, 3.863017, 32.954447], [4.517731, 3.876193, 41.26055], [4.3904, 4.100254, 0.063011], [0.29294, 0.21915, 26.306277], [0.358766, 0.276193, 34.586896], [0.345939, 0.305015, 42.885186], [2.4115, 2.805059, 26.307916], [2.320979, 2.79425, 34.586896], [2.308093, 2.780116, 42.87545], [1.083121, 1.721958, 28.787905], [1.066247, 1.729983, 37.107488], [1.013286, 1.781034, 45.412995], [3.849706, 1.03189, 28.173346], [3.858971, 1.064459, 36.446424], [3.838675, 1.073393, 44.78313], [1.752042, 4.522025, 28.567893], [1.734029, 4.528541, 36.88041], [1.74585, 4.575949, 45.116935], [4.578099, 3.820819, 27.972249], [4.526753, 3.863017, 36.219346], [4.496232, 3.898826, 44.507332], [5.480696, 5.564896, 22.069927], [5.240719, 5.312834, 30.446127], [5.234234, 5.316807, 38.739937], [5.329013, 5.367543, 47.047614], [3.281946, 2.796881, 30.448111], [3.272021, 2.79875, 38.739937], [3.196456, 2.870377, 46.994646], [0.028054, -0.020718, 24.231626], [0.0, 0.0, 32.510376], [-0.004087, 0.009868, 40.804667], [2.782119, 2.776333, 24.236568], [2.7965, 2.7965, 32.510376], [2.792518, 2.801857, 40.805959], [2.793008, 2.81719, -0.078896], [0.004877, -0.008503, 28.379571], [0.0, 0.0, 36.663417], [0.00267, 0.013308, 44.935863], [2.833195, 2.798317, 28.380274], [2.7965, 2.7965, 36.663417], [2.760029, 2.797428, 44.941627], [2.853404, 5.435119, 26.26044], [2.837683, 5.403333, 34.586896], [2.840261, 5.414039, 42.8843], [0.085142, 2.614394, 26.29047], [0.008033, 2.613199, 34.586896], [-0.006876, 2.63693, 42.892523], [2.798549, 0.061688, 21.973477], [2.758344, 0.186361, 30.438202], [2.755317, 0.189667, 38.739937], [2.75566, 0.109496, 47.056804], [5.596013, 2.97644, 30.420862], [5.584967, 2.979801, 38.739937], [5.540481, 2.928204, 47.163869]]}}, "run_times": ["r²SCAN relaxation of a strained layer in the DFT code, 4 runs (20 atoms): 34 to 81 s each on 16 vCPUs (Intel Xeon).", "r²SCAN bands and permittivity of a strained layer in the DFT code, 2 runs (20 atoms): 51 to 60 s each on 16 vCPUs (AMD EPYC, Intel Xeon).", "r²SCAN, HSE06, dielectric-dependent hybrid and spin–orbit levels of a strained layer in the DFT code, 2 runs (20 atoms): 119 to 123 s each on 16 vCPUs (AMD EPYC).", "r²SCAN relaxation of the superlattice (120 atoms): 370 s on 16 vCPUs (Intel Xeon)."]}